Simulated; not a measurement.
{"formula": "VCo3", "space_group": "P6_3/mmc", "property": "Bader charges", "method": {"name": "r²SCAN, with Bader's analysis of the density", "program": "our DFT code", "known_error": "In our tests on over 100 crystals, our DFT code's and VASP's mean charges of an element differed by 0.01 e in the median, and by about 0.3 e at most, in perchlorates, where our DFT code's match a calculation with all the electrons."}, "notes": ["A Bader charge is not an oxidation state: in a salt it's usually smaller, and in an alloy it also counts how the atoms share the space.", "Our own script averages the atoms' charges, and gives any maximum of the density on a bond between two like atoms of a non-metal or metalloid to those atoms.", "Electrons between the atoms, as in an electride, count as an atom's unless the density has a maximum there.", "The remaining notes are on the crystal's structure and ground state.", "r²SCAN puts the magnetic metals Cr, Fe and Co too low in energy beside many of their compounds, so one that has been made can seem unstable, most of all where that element is among its competing phases.", "r²SCAN can give a metal moments that are too large, or that the real one lacks, and can choose the wrong order."], "structure": {"cell": {"a": 4.978, "c": 12.136}, "sites": [["V", "2b", 0, 0, 0.25], ["V", "4f", "1/3", "2/3", 0.089], ["Co", "6h", 0.5042, 0.0084, 0.25], ["Co", "12k", 0.1664, 0.3328, 0.5827]], "relaxed_in": "r²SCAN", "starting_structure": "a calculated one from the Materials Project"}, "values": {"mean_charges_e": {"V": 1.1, "Co": -0.37}, "mean_basin_volumes_Å3": {"V": 9.0, "Co": 11.5}}, "ground_state": {"method": "r²SCAN", "program": "our DFT code", "energy_above_hull_meV_per_atom": 35, "magnetic_order": "ferrimagnetic"}, "run_times": {"this_property": ["Our DFT code, r²SCAN single point with Bader charges (24 atoms, 400 k-points, spin-polarised): 91 s on 16 vCPUs (AMD EPYC)."]}}